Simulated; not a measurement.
{"formula": "GdHg", "space_group": "Pm-3m", "property": "magnetic ground state among collinear orders", "method": {"name": "r²SCAN", "program": "dft", "known_error": "On compounds whose moments are Gd's in our tests, it told rightly whether a magnet has a net moment or is an antiferromagnet in 74 of 88, and gave a net moment to 14 of the 68 antiferromagnets. Its competing phases and elements may have used one too. Put on one zero, their energies agreed within 0.13 meV per atom in nine of ten, but about one magnetic run in fifty ended in another state."}, "notes": ["The moments are spins alone, and a site's is that within a sphere whose radius is about 0.4 of its atom's shortest bond.", "The values with spin–orbit coupling rest on a further run, with no atom moved and the spins started along c. All the others leave it out.", "The polarisation is averaged over about 0.1 eV.", "r²SCAN can choose the wrong magnetic order in a metal."], "caution": "Some of these results are doubtful; see the notes after them.", "values": {"magnetic_order": "ferromagnetic", "kind_of_order_is_decided_in_this_method": true, "net_moment_μB_per_formula_unit": 7.81, "magnetisation_T": 1.75, "site_moments_μB": {"Gd": 7.36, "Hg": 0.05}, "spin_polarisation_at_fermi_level_percent": 17, "with_spin_orbit": {"sizes_of_spin_moments_μB": {"Gd": 7.31}, "net_spin_moment_μB_per_formula_unit": 7.73}, "without_it_on_the_same_k_points": {"sizes_of_spin_moments_μB": {"Gd": 7.36}, "net_spin_moment_μB_per_formula_unit": 7.8}, "list_of_orders": [{"order": "parallel spins", "energy_meV_per_magnetic_atom": 0}, {"order": "spins opposed in 1/6 of the Gd–Gd pairs at 3.73 Å", "energy_meV_per_magnetic_atom": 17.8}, {"order": "spins opposed in 1/3 of the Gd–Gd pairs at 3.73 Å", "energy_meV_per_magnetic_atom": 30}, {"order": "spins opposed in 2/3 of the Gd–Gd pairs at 3.73 Å", "energy_meV_per_magnetic_atom": 74}, {"order": "spins opposed in all of the Gd–Gd pairs at 3.73 Å", "energy_meV_per_magnetic_atom": 98}]}, "structure": {"cell": {"a": 3.731}, "sites": [["Gd", "1a", 0, 0, 0], ["Hg", "1b", 0.5, 0.5, 0.5]], "relaxed_in": "r²SCAN", "starting_structure": "a measured one from the Crystallography Open Database"}, "ground_state": {"method": "r²SCAN", "program": "dft", "energy_above_hull_meV_per_atom": 0}, "notes_on_the_results": {"notes": ["By their coarse meshes of k-points, the list's energies can be several meV off.", "This is the lowest state found from five collinear starts. The list's distances and energies, per Gd, are from rougher runs with fewer k-points, on the structure relaxed from parallel spins. With the two compared states relaxed and with the full k-points, the best other state of short period lies 25 meV per Gd higher. An order that turns over less often, as with two layers up and two down, lies closer to parallel spins, at +16.9 meV per Gd with the full k-points, but isn't counted as the best other state."]}}